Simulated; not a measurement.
{"formula": "HgB12H12", "space_group": "C2/c", "property": "relaxed structure and formation energy", "method": {"name": "r²SCAN", "program": "dft", "known_error": "On layered and molecular crystals in our tests, it missed measured formation enthalpies by 0.09 eV per atom on average, and without dispersion forces made volumes 4% too large. Its competing phases and elements may have used any of our builds. Put on one zero, their energies agreed within 0.13 meV per atom in nine of ten, but about one magnetic run in fifty ended in another state."}, "notes": ["A learned potential took the relaxation's first steps, and DFT finished it. No distortion of lower symmetry was looked for, except any that an order of spins or orbitals brings, so the crystal may be unstable against one.", "The values with spin–orbit coupling rest on a further run, with no atom moved. All the others leave it out.", "The hull is built from a list of measured and predicted phases of these elements, in the same method. Most of those were relaxed by a learned potential and then loosely by DFT, which in a few left the potential's cell as it was.", "The formation energy leaves out zero-point energy, which matters with so much hydrogen.", "A label such as B1 counts that element's sites, in the structure's order.", "The gap in r²SCAN is typically 20 to 30% too narrow, by our tests."], "caution": "Some of these results are doubtful; see the notes after them.", "structure": {"cell": {"a": 6.583, "b": 12.75, "c": 11.875, "beta": 99.55}, "sites": [["Hg", "4e", 0, 0.1376, 0.25], ["B", "8f", -0.0005, 0.1594, 0.8935], ["B", "8f", 0.0713, 0.0479, 0.8207], ["B", "8f", 0.073, 0.2727, 0.8213], ["B", "8f", 0.1841, 0.2273, 0.7052], ["B", "8f", 0.1914, 0.0898, 0.7036], ["B", "8f", 0.2355, 0.159, 0.8358], ["H", "8f", -0.0008, 0.1596, -0.0066], ["H", "8f", 0.1021, 0.3412, 0.1035], ["H", "8f", 0.1217, 0.3519, 0.8716], ["H", "8f", 0.1318, 0.0265, 0.3821], ["H", "8f", 0.1775, 0.4598, 0.329], ["H", "8f", 0.1873, 0.2292, 0.3462]], "relaxed_in": "r²SCAN", "before_relaxation": {"source": "a guess, made by putting other elements into another crystal's structure, and relaxing or resizing it with learned potentials", "space_group": "C2/c", "cell": {"a": 7.031, "b": 12.639, "c": 10.819, "beta": 91.24}, "sites": [["Hg", "4e", 0, 0.1644, 0.25], ["B", "8f", 0.0306, 0.1639, 0.9062], ["B", "8f", 0.0789, 0.0506, 0.8148], ["B", "8f", 0.0787, 0.2783, 0.8154], ["B", "8f", 0.1576, 0.2333, 0.6692], ["B", "8f", 0.1604, 0.0933, 0.668], ["B", "8f", 0.2264, 0.1636, 0.8052], ["H", "8f", 0.0557, 0.1639, 0.0158], ["H", "8f", 0.1144, 0.3363, 0.1532], ["H", "8f", 0.137, 0.3581, 0.862], ["H", "8f", 0.1397, 0.0276, 0.3659], ["H", "8f", 0.2287, 0.4566, 0.3896], ["H", "8f", 0.2314, 0.2176, 0.3918]]}}, "values": {"formation_energy_eV_per_atom": -0.112, "energy_above_hull_meV_per_atom": 7, "cohesive_energy_eV_per_atom": 4.22, "band_gap_eV": 2.69, "gap_is_direct": true, "least_direct_gap_eV": 2.69, "density_g_per_cm3": 2.31, "volume_Å3_per_atom": 9.83, "magnetic_order": "none", "formation_energy_with_spin_orbit_eV_per_atom": -0.111, "band_gap_with_spin_orbit_eV": 2.68, "least_direct_gap_with_spin_orbit_eV": 2.68, "dimensions_of_bonding": 2, "is_polar": false, "nearest_neighbours_Å": {"B–H": 1.19, "Hg–H": 1.93}, "neighbours": {"Hg": "4 H (2 at 1.93 and 2 at 2.18 Å) [HgH₄, with angles of 80, 99, 105 and 163°]", "B1, B2, B3, B4, B5 and B6": "1 H at 1.19 to 1.25 Å and 5 B at 1.75 to 1.80 Å", "H1, H2, H3 and H5": "1 B at 1.19 Å", "H4": "1 B at 1.22 Å and 1 Hg at 2.18 Å", "H6": "1 B at 1.25 Å and 1 Hg at 1.93 Å"}, "lowest_mixture_of_other_formulas": [{"formula": "Hg2B12H12", "space_group": "P2_1/c", "share_of_atoms": 0.52, "formation_energy_eV_per_atom": -0.135, "structure_is_by_analogy": true}, {"formula": "B14H16", "space_group": "C2/c", "share_of_atoms": 0.45, "formation_energy_eV_per_atom": -0.108, "structure_is_by_analogy": true}, {"formula": "B", "share_of_atoms": 0.03}], "energy_above_that_mixture_meV_per_atom": 7}, "notes_on_the_results": {"notes": ["The crystal's relaxation moved far from the starting structure.", "The strongest bonds, judged by their lengths, form layers, and the shortest contact between those is H–H at 2.50 Å.", "The formation energy is relative to solid Hg, α-rhombohedral B and H₂ molecules.", "Another structure of this formula, one built by analogy with a form of CaB₁₂H₁₂, in space group P-1, lies 5 meV per atom below the crystal. That structure has a formation energy of −0.117 eV per atom and 10.0 Å³ per atom, and is listed with 50 atoms in its primitive cell. On its own mesh of k-points, that structure's gap is 3.4 eV in r²SCAN.", "No moments survive from a start with parallel spins.", "The band gap is direct, at Γ."]}, "run_times": {"relaxation_and_ground_state": ["The learned potential PET-MAD, first guess at the structure, which DFT may not use (50 atoms): 23 s on 4 vCPUs (Intel Xeon).", "r²SCAN single point (50 atoms, 24 k-points, spin-polarised): 9 s on 16 vCPUs (AMD EPYC).", "r²SCAN single point (50 atoms, 12 k-points): 16 s on 4 vCPUs (Intel Xeon).", "r²SCAN relaxation, 3 runs (50 atoms): from 17 s (24 k-points, 2 steps) to 26 s (96 k-points, 2 steps) on 16 vCPUs, summing to 61 s.", "r²SCAN single point with band energies, 2 runs (50 atoms, 24 k-points): 9 s (bands at 67 k-points) and 12 s (bands at 5 k-points) on 16 vCPUs.", "r²SCAN+SOC single point with band energies (50 atoms, 12 k-points, bands at 8 k-points): 10 s on 16 vCPUs (AMD EPYC).", "Together these used 30 vCPU-minutes."]}}